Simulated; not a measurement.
{"formula": "Ba8P3N", "space_group": "C222", "property": "magnetic moments under pressure", "method": {"name": "r²SCAN+rVV10, from cells of slightly less and more volume with the shape and atoms relaxed, at 0 K", "program": "dft", "known_error": "In our tests of r²SCAN on three strongly magnetic metals, the net moment's fall with pressure was within 12% of the measured one in two of them, but three times too small in YFe₂, and in 29 crystals whose d ln m/d ln V was 1 or more, another meta-GGA found no magnetic order in half, and typically differed by a factor of two in the rest."}, "notes": ["The remaining notes are on the crystal's structure and ground state.", "r²SCAN+rVV10 can give a metal moments that are too large, or that the real one lacks, and can choose the wrong order."], "caution": "Some of these results are doubtful; see the notes after them.", "values": {"log_moment_slope_with_log_volume": null, "hydrostatic_bulk_modulus_GPa": null}, "structure": {"cell": {"a": 9.107, "b": 12.782, "c": 8.94}, "sites": [["Ba", "4g", 0, 0.2501, 0], ["Ba", "4h", 0, 0.2164, 0.5], ["Ba", "8l", 0.2208, 0.0069, 0.7269], ["P", "2a", 0, 0, 0], ["P", "4k", 0.25, 0.25, 0.7439], ["N", "2d", 0, 0, 0.5]], "relaxed_in": "r²SCAN+rVV10", "starting_structure": "a calculated one from the Alexandria database"}, "ground_state": {"method": "r²SCAN+rVV10", "program": "dft", "energy_above_hull_meV_per_atom": 65, "magnetic_order": "ferromagnetic"}, "notes_on_the_results": {"notes": ["Those differ slightly, which adds to the error of any difference between the runs, and can by itself fail a check.", "Under pressure the cell has a strain that costs next to nothing, so no slope is given.", "Its elastic constants didn't settle whether the structure is mechanically stable, and these results are for it with its symmetry kept.", "The remaining notes are on the crystal's structure and ground state.", "A distortion to a lower symmetry strains the crystal by up to 0.7% and shifts atoms by up to 0.02 Å, which is averaged out in the structure that is given.", "The ground state's bands, in r²SCAN+rVV10, touch or overlap only slightly, and that functional can close a real gap."]}, "run_times": {"this_property": ["r²SCAN+rVV10 relaxation in a fixed cell, 5 runs (12 atoms, 192 k-points, spin-polarised): from 1.7 min to 3.9 min (both of those: 4 steps) on 16 vCPUs, summing to 15 min.", "r²SCAN+rVV10 relaxation in a fixed cell, 2 runs (12 atoms, 192 k-points, spin-polarised): 11 min (5 steps) and 25 min (6 steps) on 32 vCPUs (Intel Xeon).", "Together these used 23 vCPU-hours."]}}